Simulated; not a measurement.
{"formula": "Mn2S3", "space_group": "R-3", "property": "surface energy and work function", "of": {"face": "(0 0 0 1)", "termination": "half a plane of Mn, with 3 S at 1.60 Å beneath it as cut"}, "method": {"name": "r²SCAN on a slab", "program": "dft", "known_error": "In our r²SCAN tests on four faces of Fe and Ni, work functions were 0.25 to 1.0 eV too low, and Fe's mean surface energy matched measurement; other magnets' are untested."}, "notes": ["The slab was started in the crystal's magnetic order, and no other was tried at the face.", "The surface stress is rough: in our test on one face of a metal, it went from 0.8 to 1.9 N/m with the mesh and the thickness.", "The moments are sizes, for each element's outermost atoms, however deep those lie. Each is within a sphere whose radius is about 0.4 of its atom's shortest bond, so a change in that bond at the face changes the value by that alone.", "The cut leaves half of one plane on each side, and a face that ends in a whole plane can have very different values.", "The cut breaks 9.6 Mn–S (2.47 to 2.52 Å) and 3.2 Mn–Mn (3.01 Å) bonds per nm², for the two new faces together.", "The slab is bare and stoichiometric. A learned potential (PET-OMat) chose its cut and starting positions, from which r²SCAN relaxed it. A reconstruction may have been missed, and no other thickness was tried.", "The remaining notes are on the crystal's structure and ground state.", "Without a U, r²SCAN can turn an insulating sulfide or selenide with moments into a metal, as r²SCAN did GaV₄S₈ in our tests, though most such metals had no gap in HSE06 either.", "r²SCAN can give a metal moments that are too large, or that the real one lacks, and can choose the wrong order.", "r²SCAN's large moments on Mn made several metals' volumes over 5% too large in our tests."], "caution": "The crystal's structure or ground state is in some doubt; see the notes after the results.", "values": {"surface_energy_J_per_m2": 0.46, "work_function_eV": 4.73, "tensile_surface_stress_averaged_over_directions_N_per_m": -0.1, "outer_atoms_move_out_from_slab_middle_A": {"Mn": -0.58}, "moment_within_spheres_of_topmost_atoms_μB": {"Mn": 3.9}, "their_moment_within_spheres_in_the_crystal_μB": {"Mn": 4.05}}, "structure": {"cell": {"a": 6.017, "c": 17.621}, "sites": [["Mn", "3a", 0, 0, 0], ["Mn", "3b", 0, 0, 0.5], ["Mn", "6c", 0, 0, 0.1708], ["S", "18f", 0.0167, 0.3432, 0.7573]], "relaxed_in": "r²SCAN", "starting_structure": "a calculated one from the Alexandria database", "slab": {"atoms": 40, "thickness_A": 11.7, "surface_cell": {"a": 5.99, "b": 10.47, "gamma": 89.7}}}, "ground_state": {"method": "r²SCAN", "program": "dft", "energy_above_hull_meV_per_atom": 39, "magnetic_order": "antiferromagnetic"}, "notes_on_the_results": {"notes": ["Another cut of this face gives 0.55 J/m², as the mean of its two sides.", "The remaining notes are on the crystal's structure and ground state.", "In its magnetic order, a distortion strains the crystal by up to 1.2% and shifts atoms by up to 0.04 Å, which is averaged out in the structure that is given."]}, "run_times": {"this_property": ["The learned potential PET-OMat, first guess at the structure, which DFT may not use (20 atoms): 11 s on 4 vCPUs (AMD EPYC).", "The learned potential PET-OMat, screening and relaxations of candidate slabs, 4 runs: from 56 s (at most 96 atoms, 1 face) to 5.3 min (at most 96 atoms, 12 faces) on 16 vCPUs (AMD EPYC), summing to 9.0 min.", "r²SCAN relaxation in a fixed cell, 4 runs (spin-polarised, cell with vacuum): from 50 s (40 atoms, 28 k-points, 5 steps) to 7.5 min (60 atoms, 20 k-points, 6 steps) on 16 vCPUs, summing to 22 min.", "r²SCAN single point, 7 runs (spin-polarised): from 58 s (20 atoms, 720 k-points) to 5.6 min (60 atoms, 40 k-points, cell with vacuum) on 16 vCPUs, summing to 19 min.", "Together these used 13 vCPU-hours.", "These runs were for 4 cuts of its faces together."]}}